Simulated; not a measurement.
{"formula": "Al2Sn(BO3)2F2", "space_group": "I4_1/amd", "property": "point defect", "of": {"defect": "N on O's site", "site": ["O", "16h", 0, 0.0138, 0.8801]}, "method": {"name": "HSE06 supercell at one k-point, with the atoms held where r²SCAN left them after a search in PBEsol, and corrected for its size", "program": "VASP 6.6.1, with our DFT code for the band gap and the permittivities, and pydefect 0.10.1 for the correction", "known_error": "Only two deep acceptors' levels were checked, which were 0.06 and 0.13 eV deeper than measured; it binds localised holes less deeply than our study in r²SCAN, by up to 2 eV in the widest gaps."}, "notes": ["Charges from +1 to −1 were calculated, in a supercell of 52 atoms whose images lie 9.8 Å apart. There, at one mean-value k-point, away from Γ, VASP relaxed eleven defect structures with PBEsol, and then, with r²SCAN, the best at each charge that the defect held. A relaxation stops, often at its first step in the second functional, once it is predicted to gain under 4 meV more in the first or 8 meV in the second, and that gain is counted. One that runs out of steps may have up to 50 meV left. The size correction (after Kumagai and Oba) uses a static permittivity of 4.4 to 6.1 by axis. Of two sites it is on the one that is lowest at a charge of −1, by 0.45 eV in PBEsol. Its other charges were started only there, and on another site its levels may differ.", "Only the nearest neighbours are listed, so longer bonds may be left out.", "The remaining notes are on the crystal's structure and ground state.", "The gap in r²SCAN is typically 20 to 30% too narrow, by our tests."], "caution": "Some of these results are doubtful; see the notes after them.", "values": {"host_band_gap_eV": 5.33, "stable_charges": [0, -1], "further_charges_may_be_stable": true, "transition_levels": [{"charges": "0/-1", "above_valence_band_eV": 1.15, "below_conduction_band_eV": 4.18}]}, "structure": {"origin_choice": 2, "cell": {"a": 11.868, "c": 10.301}, "sites": [["Al", "16f", 0.1229, 0, 0], ["Sn", "8e", 0, 0.25, 0.1565], ["B", "16h", 0, 0.0851, 0.7761], ["O", "16h", 0, 0.0138, 0.8801], ["O", "32i", 0.0957, 0.1276, 0.72], ["F", "16g", 0.2294, 0.4794, 0.875]], "relaxed_in": "r²SCAN", "starting_structure": "a measured one from the Crystallography Open Database"}, "ground_state": {"method": "r²SCAN", "program": "our DFT code", "energy_above_hull_meV_per_atom": 0, "magnetic_order": "none"}, "notes_on_the_results": {"notes": ["VASP then ran HSE06 on two of the defect's structures and on the perfect cell, with the atoms held. Those are the states that were stable in r²SCAN or might become so, and the hybrid hasn't tested any other charge. The valence-band top is the perfect cell's highest level, moved by r²SCAN's step from its k-point to the true top, and the gap of 5.3 eV is HSE06's by our DFT code. These values leave out spin–orbit coupling, which narrows the ground state's gap by 0.02 eV.", "As the Fermi level rises through the gap, the defect's charge goes from 0 to −1. (0/−1) lies 1.15 eV above the valence-band top and 4.18 eV below the conduction-band bottom. No positive state was found to be stable in the gap (but no starting structure put a second hole into the first one's distortion).", "Counting from the valence-band top, the study from r²SCAN's energies, in the same gap, has (0/−1) at 2.17 eV. That study's energy at a charge of 0 isn't plain r²SCAN's, whose self-interaction tends to spread a carrier. The trapped hole's energy is taken from its orbital, as calculated in the same structure without that carrier.", "At a charge of −1, it has 1 B at 1.41 Å and 2 Al at 1.94 Å, where O had 1 B at 1.37 Å and 2 Al at 1.92 Å, and one Sn atom has moved 0.8 Å towards the defect's site. At a charge of 0, with one unpaired electron and 76% of the atoms' spin on one N, it has 1 B at 1.43 Å and 2 Al at 1.92 Å, where O had 1 B at 1.37 Å and 2 Al at 1.92 Å.", "At a charge of 0, HSE06 leaves a force of 0.8 eV/Å, net of any in the perfect cell, on an atom, so that state might gain up to some tenths of an eV by relaxing. With self-interaction taken out, the study in r²SCAN traps a hole 2.17 eV from the valence-band top, at a charge of 0. Methods can differ by half an eV or more on such a carrier, even on one structure.", "HSE06 often makes so wide a gap too narrow, by a few tenths of an eV or, in the widest, by over 2 eV, so levels may lie further from one edge or both than is given, and one just inside the true gap may be missed."]}, "run_times": {"this_property": ["Our DFT code, r²SCAN single point (52 atoms, 3×3×3 k-mesh): 24 s on 4 vCPUs (AMD EPYC).", "Our DFT code, HSE06 single point (52 atoms, 2×2×2 k-mesh): 1.7 min on 16 vCPUs (AMD EPYC).", "Our DFT code, r²SCAN single point with band energies (52 atoms, 3×3×3 k-mesh, bands at 4 k-points): 11 s on 16 vCPUs (AMD EPYC).", "Our DFT code, r²SCAN DFPT Γ-point phonons, permittivity and Born charges with their ground state (52 atoms, 3×3×3 k-mesh, further k-points of its own for the field's response): 2.6 min on 16 vCPUs (AMD EPYC).", "pydefect, finite-size charge corrections, 21 runs: 2 to 4 s each on 4 vCPUs (AMD EPYC), summing to 59 s.", "Its runs, timed or not, include those on the perfect crystal, and the semilocal search for the defect's structures."]}}